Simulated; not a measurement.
{"formula": "LuPtBi", "space_group": "F-43m", "property": "sound speeds, the Debye temperature, and rough estimates of the thermal conductivity", "method": {"name": "Christoffel's equation for sound, starting from the crystal as relaxed in LDA", "program": "dft", "run_in": "LDA", "by_quantity": ["Debye temperature, longitudinal speed of sound, transverse speed of sound: LDA, from the elastic constants"], "in_general": "The elastic constants, from strained cells in the ground state's own method, give the speeds and the Debye temperature. Cahill's model gives the conductivity of a glass, and Slack's formula a rough one for the crystal, with no scattering calculated and the anharmonicity guessed from Poisson's ratio. In our test on 51 measured crystals, with r²SCAN's elastic constants, Slack's was typically off by a factor of 2.6, either way. The ground state's own program gives the stresses. Our own scripts fit the elastic constants to them, and apply the published formulas."}, "values": {"longitudinal_sound_speed_of_a_polycrystal_in_km/s": 3.57, "shear_sound_speed_of_a_polycrystal_in_km/s": 1.86, "Debye_mean_of_the_sound_speeds_in_km/s": 2.08, "highest_sound_speed_in_any_direction_in_km/s": 3.59, "lowest_sound_speed_in_any_direction_in_km/s": 1.8, "acoustic_impedance_of_a_polycrystal_in_MRayl": 49.5, "Debye_temperature_from_the_elastic_constants_in_K": 217, "least_lattice_thermal_conductivity_at_300_K_by_Cahill's_model_in_W/(m_K)": 0.48, "lattice_thermal_conductivity_at_300_K_by_Slack's_formula_in_W/(m_K)": null}, "structure": {"cell": {"a": 6.519}, "sites": [["Lu", "4a", 0, 0, 0], ["Pt", "4c", 0.25, 0.25, 0.25], ["Bi", "4b", 0.5, 0.5, 0.5]], "relaxed_in": "LDA", "starting_structure": "a calculated one from the Materials Project"}, "notes_on_the_results": {"notes": ["Sound, from the elastic constants by the DFT code's LDA: in a polycrystal 3.57 km/s lengthwise and 1.86 in shear, from a bulk modulus of 113 GPa, a shear modulus of 48.0 GPa and a density of 13.88 g/cm³. Its acoustic impedance is 49.5 MRayl.", "The three waves' speeds in km/s are 3.53, 1.90 and 1.90 along a. Over all directions they range from 1.80 to 3.59.", "Debye temperature: 217 K, from a mean speed of 2.08 km/s, which is over the single crystal's directions and weights the slowest waves most.", "Cahill's model gives 0.48 W/(m K) at 300 K for the conductivity that its lattice would have as a glass, which is roughly the least that it could have.", "In LDA it is a metal, whose electrons carry and scatter heat, so Slack's estimate is left out."]}, "run_times": {"this_calculation": ["LDA relaxation in a fixed cell for the elastic constants, 2 runs (3 atoms, 16×16×16 k-mesh, 5 steps): 35 to 36 s each on 16 vCPUs (AMD EPYC)."]}}